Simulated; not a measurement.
{"formula": "Ca2MgScS4", "space_group": "P2/m", "property": "optical response and colour of a metal", "method": {"name": "r²SCAN", "program": "dft", "known_error": "In our tests on 21 metals, its reflectance near 633 nm missed the measured one by 4 percentage points in the median, but by 19 to 28 in copper, TiN and AuAl₂, and in an earlier test by 38 in VN."}, "notes": ["The spectrum is that of independent particles, without local fields or spin–orbit coupling. The free electrons' damping isn't calculated, but taken as 0.1 eV. The transitions between bands are smeared by 0.1 eV, and their lifetimes, which would smooth peaks and dips, are left out.", "A reflectance is a flat surface's at normal incidence, and the colour is that of its mirror reflection in daylight. They and ε are means over polarisations. The film is free-standing and has that mean ε, and the sunlight is AM1.5G. The sphere is far smaller than the wavelength, and a value for a range is a mean over photon energy. The dip is the lowest clear local minimum from 390 to 750 nm, and its place is only rough.", "The lowest plasmon is taken as the first energy at which ε₁ rises through zero with an ε₂ under 2, or under 5 if that zero is sharp. The strongest peak of energy loss can lie far higher."], "values": {"unscreened_plasma_energy_of_free_electrons_eV": 3.2, "least_unscreened_plasma_energy_over_polarisations_eV": 2.9, "polarisation_of_plasmon_and_onset": "in the direction in which the crystal conducts best", "lowest_plasmon_eV": 1.5, "interband_onset_eV": null, "width_of_clear_window_above_plasmon_eV": 2.36, "reflectance_percent": {"450 nm": 13, "550 nm": 9, "633 nm": 8, "650 nm": 8}, "permittivity_at_633_nm": {"ε1": 2.4, "ε2": 1.3}, "dip_in_reflectance": {"wavelength_nm": 600, "reflectance_percent": 8}, "interband_ε2": {"0.5 eV": 0.7, "0.75 eV": 0.3, "1 eV": 0.25, "1.25 eV": 0.71, "1.5 eV": 1.4, "2 eV": 1.1, "3 eV": 0.48, "5 eV": 4.9}, "colour_CIELAB": {"L*": 36, "a*": 1, "b*": -11, "C*": 11}, "sunlight_absorbed_by_an_opaque_piece_percent": 72, "daylight_through_a_10_nm_film_percent": 90, "width_of_hyperbolic_range_eV": 0.21, "absorption_of_a_small_sphere_in_water_um2_per_um3": {"400 to 700 nm": 4.3, "700 to 1350 nm": 21}, "mean_interband_ε2_from_800_to_2500_nm": 0.59}, "structure": {"cell": {"a": 6.668, "b": 3.822, "c": 6.687, "beta": 109.42}, "sites": [["Ca", "1a", 0, 0, 0], ["Ca", "1e", 0.5, 0.5, 0], ["Mg", "1f", 0, 0.5, 0.5], ["Sc", "1g", 0.5, 0, 0.5], ["S", "2m", 0.242, 0, 0.7271], ["S", "2n", 0.2564, 0.5, 0.2697]], "relaxed_in": "r²SCAN", "starting_structure": "a calculated one from the Alexandria database"}, "ground_state": {"method": "r²SCAN", "program": "dft", "energy_above_hull_meV_per_atom": 59, "magnetic_order": "none"}, "notes_on_the_results": {"notes": ["The free electrons' plasma energy is 3.20 eV (3.6 along b, 3.1 at 36° from c and 2.9 at 16° from a). The plasmon is given for light polarised in the direction in which the crystal conducts best. With the transitions between bands, the lowest plasmon lies at 1.50 eV, where that polarisation's ε₁ rises through zero and ε₂, with the free electrons' part, is 0.58.", "Up to 8 eV, the mean ε₂ of the transitions between bands has local peaks of 1.8 at 1.6 eV and 7.9 at 6.5 eV. For light polarised in the direction in which the crystal conducts best, the ε₂ of the transitions between bands is already over 1 at 0.3 eV, the lowest energy that is looked at, so no onset is given. But it falls under 1 higher up. Counting only energies below 5 eV, it stays there longest from 0.47 eV, and that stretch ends at 3.86 eV. It stays under 1 from the plasmon up to 3.86 eV, which is a clear window of 2.36 eV.", "At 633 nm, depending on the polarisation, the reflectance runs from 4 to 10%, a contrast of 6 points.", "Between 0.5 and 5 eV, a small sphere of it in water absorbs with its most prominent peak at 1.21 eV, where its cross-section for each volume is 57 μm² per μm³ and ε is −3.5 + 0.83i for the polarisation that absorbs most. The sphere's plasmon needs ε₁ near −3.5 and a small ε₂.", "From 1.23 eV to 1.44 eV the crystal is hyperbolic: ε₁ is negative for one polarisation and positive for another, and in both larger in size than ε₂. The loss matters least at 1.35 eV, where ε is −1.6 + 0.62i along b and 2.2 + 0.92i at 30° from c. Its lower end is set by the positive ε₁, and just beyond it ε is 0.67 + 0.67i at 13° from a. Its upper end is set by the negative ε₁, and just beyond it ε is −0.51 + 0.56i along b."]}, "run_times": {"this_property": ["r²SCAN single point with independent-particle optics (8 atoms, 384 k-points, 192-point k-mesh for the optics, 96 bands, k·p interpolation between the k-points): 56 s on 4 vCPUs (AMD EPYC)."]}}